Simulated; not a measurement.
{"material": "amorphous SiO₂/largely crystalline HfO₂ with an oxide layer of 75% Ge and 25% Ba", "family": "dipole layers between amorphous silica and largely crystalline hafnia", "design": {"dopant": "Ba", "codopant": "Ge", "share": 75}, "added_cations_1e14_per_cm2": {"Ba": 1.81, "Ge": 5.44}, "method": "Learned potentials made this structure. NEP89 quenched the two films, and PET-MAD relaxed them, and then, with every mass set to 25 u, melted the middle of the stack at 5000 K, held it at 3200 K for 4.5 ps, cooled it to 1400 K in 9 ps and then to 100 K, and relaxed it. r²SCAN at 500 eV (PAW, Γ point, dipole correction) then relaxed it for up to 12 steps, towards 0.12 eV/Å. Atoms tagged 0 stayed where the potentials put them, and those tagged 2 moved as one body. The undoped stacks' and crystalline oxides' values were calculated beforehand in the DFT code, with the same PAW files. A threshold shift is the vacuum step of a blank, which is the same stack with a layer of HfO₂, less this stack's.", "check_against_measurements": "This method missed its check: for six elements, differences between mean shifts were 0.32 V off, where 0.25 was allowed and predicting no change gives 0.44. That supports a large change's direction, and not its size. The other quantities are unchecked. No measured shift was compared for Ba. No measured shift was compared for Ge.", "limits": "There is no silicon channel, gate metal or fixed charge, and the layer was put at the interface by hand. The potentials have no explicit long-range electrostatics. PET-MAD's energies favour large dipoles more than r²SCAN's do, so it probably exaggerates differences between layers. The slab's free faces can set its gap. The melt's height is fixed by an assumed volume for each oxide, which the added thickness mostly repeats.", "note": "This is one small glass. Its step scatters from glass to glass by 0.6 to 1.2 V, depending on the layer, so only the mean of many is a prediction. A state's shares are as the DFT code divides it among the atoms, and another division would give other shares.", "zero_of_the_shifts": "The blank only adds HfO₂ to HfO₂, which should shift nothing, yet its vacuum step lies 0.26 ± 0.05 V from that of the stack with no layer, for an unknown cause. So the zero of these shifts is unsure by about that much, and those from the blank were mostly more negative than the measured ones.", "threshold_shift_of_all_cells_V": {"mean": -0.513, "standard_error": 0.077, "cells": 126, "mean_from_the_stack_with_no_layer": -0.243}, "r2SCAN": {"vacuum_step_hafnia_less_silica_eV": -1.365, "slab_gap_eV": 3.299, "highest_filled_state_shares": {"O": 0.94, "Si": 0.04, "Hf": 0.0, "Ge": 0.0, "Ba": 0.02}, "lowest_empty_state_shares": {"O": 0.51, "Si": 0.02, "Hf": 0.26, "Ge": 0.21, "Ba": 0.0}, "threshold_shift_V": 0.569, "largest_force_left_eV_per_angstrom": 0.57, "dopants": {"Ba": {"effective_coordination_number": 5.98, "oxygen_bond_angstrom": 2.715, "share_of_its_oxygens_on_Si": 0.33, "share_of_its_oxygens_on_Hf": 0.67}, "Ge": {"effective_coordination_number": 4.38, "oxygen_bond_angstrom": 1.807, "share_of_its_oxygens_on_Si": 0.12, "share_of_its_oxygens_on_Hf": 0.8}}, "Si_O_Si_bridges": 43, "oxygens_on_one_Si": 10, "O_O_bonds": 0}, "structure_from_the_learned_potentials": {"cell_angstrom": [10.5, 10.5, 29.0], "elements": "O Si O O Si O O O Si O O O Si Si O O Si O O Si Si Si O O O O O O O Si Si O O Si O Si Si O Si O O O O O O O Si O O Si O Si O Si O Si O O O Si O O O Si O O Si Si O O O O O O Hf O O Hf O Hf O Hf O O Hf O O O O O O Hf O O Hf Hf O O Hf O Hf O O O O O O Hf Hf Hf O Hf O Hf Hf O Hf O O O O Hf O O O Hf Hf O O Hf O O O Hf O O Hf O O O Hf O O O O Ge Ge O O O Ge O O O O Ba Ge O O Ba Ge O O O Ge O", "tags": "1110100111100111100000000110110111001101000010001111101001101001000010112221222212112121221121211111221121111122211211221122122112221211122212211111111111111111111111", "positions_angstrom": [[0.31, 8.15, 12.623], [8.917, 2.348, 12.216], [5.996, 6.184, 8.991], [5.727, 4.44, 7.226], [4.218, 8.222, 11.721], [9.86, 3.636, 5.826], [4.069, 10.345, 7.565], [7.658, 7.843, 10.296], [0.03, 0.148, 11.165], [6.799, 3.806, 9.544], [5.34, 7.874, 12.859], [3.89, 1.062, 5.222], [5.192, 7.603, 6.01], [3.006, 0.519, 11.345], [0.838, 4.736, 9.755], [3.214, 5.76, 9.011], [1.617, 6.038, 9.156], [2.062, 2.992, 5.575], [9.553, 6.292, 5.984], [6.739, 4.906, 8.384], [4.602, 10.347, 6.02], [10.162, 10.208, 6.452], [0.714, 2.523, 7.763], [4.682, 3.587, 5.138], [3.867, 2.398, 7.481], [6.654, 0.664, 13.166], [1.545, 10.22, 11.526], [0.279, 1.008, 5.655], [8.697, 2.044, 8.869], [8.589, 8.729, 9.307], [3.622, 2.554, 5.861], [1.332, 7.264, 10.208], [3.254, 1.775, 12.257], [7.986, 6.735, 11.426], [6.201, 0.14, 6.187], [4.479, 6.776, 8.854], [1.372, 7.2, 11.861], [0.426, 1.425, 10.209], [4.22, 1.172, 8.507], [3.245, 0.964, 9.751], [7.399, 4.626, 5.25], [4.439, 8.884, 5.312], [8.222, 4.952, 7.697], [5.248, 6.187, 5.216], [5.843, 1.455, 9.106], [1.017, 6.368, 7.692], [5.783, 4.693, 5.634], [9.318, 7.638, 8.32], [0.886, 5.655, 12.207], [10.461, 4.868, 11.119], [6.045, 7.789, 16.335], [4.935, 8.985, 16.593], [9.67, 0.896, 12.36], [8.778, 4.847, 6.151], [4.064, 9.818, 11.658], [7.301, 9.563, 6.69], [8.658, 9.953, 5.911], [1.038, 2.26, 16.76], [2.893, 7.461, 12.294], [10.303, 7.266, 7.076], [7.611, 2.142, 11.22], [10.142, 0.188, 8.006], [4.367, 7.405, 7.381], [7.238, 2.243, 9.601], [7.586, 9.566, 8.292], [0.325, 8.695, 6.422], [10.347, 1.604, 8.774], [0.586, 2.57, 6.147], [8.276, 7.579, 12.8], [6.732, 8.081, 6.288], [9.559, 9.615, 10.325], [4.443, 7.752, 10.161], [8.697, 9.326, 21.847], [5.198, 6.603, 22.047], [1.698, 8.077, 23.432], [5.14, 9.795, 18.026], [3.44, 1.681, 23.856], [10.444, 0.24, 22.326], [5.191, 4.073, 21.85], [10.444, 5.489, 22.333], [5.839, 2.727, 16.722], [5.2, 8.076, 23.437], [1.404, 7.434, 18.601], [1.614, 10.002, 18.152], [6.946, 0.239, 22.334], [3.275, 5.475, 20.333], [6.943, 1.678, 23.861], [7.872, 0.757, 15.723], [10.448, 9.372, 23.799], [1.696, 6.602, 22.044], [5.7, 5.151, 14.727], [8.676, 4.132, 19.766], [1.694, 1.353, 22.04], [6.765, 10.358, 20.16], [8.692, 2.825, 23.437], [9.82, 7.782, 14.282], [9.298, 0.723, 17.827], [8.65, 5.952, 14.629], [7.724, 2.27, 17.102], [0.438, 4.248, 14.843], [1.692, 2.825, 23.434], [6.951, 9.372, 23.81], [8.638, 3.727, 16.318], [10.333, 3.016, 19.403], [3.447, 6.933, 23.856], [6.414, 7.751, 19.362], [3.952, 7.915, 19.685], [5.1, 5.954, 19.49], [8.719, 9.738, 19.637], [1.404, 8.304, 16.648], [10.444, 1.678, 23.857], [3.445, 5.49, 22.331], [8.696, 6.603, 22.046], [0.763, 1.414, 18.523], [1.84, 4.285, 19.523], [8.694, 1.356, 22.044], [7.499, 7.203, 17.716], [8.06, 8.959, 14.948], [3.45, 9.375, 23.808], [10.449, 6.93, 23.861], [0.08, 5.482, 20.118], [6.573, 6.672, 13.804], [5.203, 9.323, 21.851], [5.196, 1.352, 22.047], [6.82, 5.182, 20.268], [8.698, 8.076, 23.434], [6.945, 5.488, 22.335], [7.939, 9.239, 17.72], [10.452, 9.529, 15.67], [3.445, 0.239, 22.33], [6.935, 4.121, 23.811], [1.702, 9.324, 21.847], [2.353, 2.397, 19.307], [5.192, 2.827, 23.436], [8.723, 5.607, 18.396], [10.476, 0.088, 20.181], [2.176, 8.98, 19.777], [8.686, 4.075, 21.853], [6.949, 6.929, 23.862], [1.692, 4.074, 21.85], [4.913, 4.467, 16.485], [10.437, 4.121, 23.807], [3.44, 4.124, 23.808], [7.56, 2.682, 19.023], [3.396, 8.47, 16.478], [1.447, 3.887, 16.244], [8.933, 9.98, 16.441], [8.471, 3.092, 13.63], [6.099, 5.695, 17.694], [9.166, 5.805, 10.84], [5.27, 9.218, 19.762], [3.667, 10.365, 20.204], [9.769, 7.419, 17.084], [5.303, 10.064, 15.417], [1.033, 7.206, 15.102], [4.923, 2.109, 19.368], [10.246, 6.627, 18.665], [6.823, 5.75, 12.052], [4.08, 4.462, 18.375], [5.337, 2.815, 12.855], [6.809, 10.271, 14.549], [9.364, 7.926, 19.583], [9.96, 3.432, 11.604], [1.174, 4.918, 17.692], [9.205, 4.277, 14.767], [3.106, 4.066, 15.756]]}, "structure_after_r2SCAN": {"cell_angstrom": [10.5, 10.5, 29.0], "elements": "O Si O O Si O O O Si O O O Si Si O O Si O O Si Si Si O O O O O O O Si Si O O Si O Si Si O Si O O O O O O O Si O O Si O Si O Si O Si O O O Si O O O Si O O Si Si O O O O O O Hf O O Hf O Hf O Hf O O Hf O O O O O O Hf O O Hf Hf O O Hf O Hf O O O O O O Hf Hf Hf O Hf O Hf Hf O Hf O O O O Hf O O O Hf Hf O O Hf O O O Hf O O Hf O O O Hf O O O O Ge Ge O O O Ge O O O O Ba Ge O O Ba Ge O O O Ge O", "tags": "1110100111100111100000000110110111001101000010001111101001101001000010112221222212112121221121211111221121111122211211221122122112221211122212211111111111111111111111", "positions_angstrom": [[0.15, 8.308, 12.432], [8.875, 2.302, 12.194], [6.007, 6.193, 8.988], [5.727, 4.44, 7.226], [4.136, 8.194, 11.706], [9.86, 3.636, 5.826], [4.069, 10.345, 7.565], [7.666, 7.785, 10.346], [-0.034, 0.123, 11.156], [6.762, 3.768, 9.509], [5.277, 7.805, 12.812], [3.89, 1.062, 5.222], [5.192, 7.603, 6.01], [2.936, 0.486, 11.319], [0.845, 4.732, 9.796], [3.214, 5.749, 9.016], [1.613, 6.021, 9.145], [2.062, 2.992, 5.575], [9.553, 6.292, 5.984], [6.739, 4.906, 8.384], [4.602, 10.347, 6.02], [10.162, 10.208, 6.452], [0.714, 2.523, 7.763], [4.682, 3.587, 5.138], [3.867, 2.398, 7.481], [6.523, 0.423, 12.864], [1.492, 10.166, 11.408], [0.279, 1.008, 5.655], [8.697, 2.067, 8.78], [8.549, 8.69, 9.317], [3.622, 2.554, 5.861], [1.286, 7.29, 10.124], [3.102, 1.729, 12.255], [7.752, 6.413, 11.229], [6.201, 0.14, 6.187], [4.479, 6.776, 8.854], [1.235, 7.293, 11.759], [0.345, 1.445, 10.238], [4.22, 1.172, 8.507], [3.246, 0.974, 9.749], [7.399, 4.626, 5.25], [4.439, 8.884, 5.312], [8.222, 4.952, 7.697], [5.248, 6.187, 5.216], [5.838, 1.432, 9.087], [1.017, 6.368, 7.692], [5.783, 4.693, 5.634], [9.318, 7.638, 8.32], [0.528, 5.831, 12.135], [10.306, 4.84, 11.045], [5.827, 7.267, 15.771], [4.759, 8.48, 16.16], [9.64, 0.865, 12.38], [8.778, 4.847, 6.151], [3.989, 9.787, 11.652], [7.301, 9.563, 6.69], [8.658, 9.953, 5.911], [0.668, 1.678, 16.388], [2.761, 7.464, 12.242], [10.303, 7.266, 7.076], [7.648, 2.076, 11.124], [10.142, 0.188, 8.006], [4.367, 7.405, 7.381], [7.25, 2.219, 9.526], [7.586, 9.566, 8.292], [0.325, 8.695, 6.422], [10.347, 1.604, 8.774], [0.586, 2.57, 6.147], [8.263, 6.818, 12.74], [6.732, 8.081, 6.288], [9.479, 9.632, 10.302], [4.408, 7.743, 10.154], [8.482, 8.653, 21.493], [4.982, 5.93, 21.692], [1.483, 7.404, 23.078], [5.041, 9.198, 17.622], [3.224, 1.008, 23.501], [10.229, -0.432, 21.971], [4.975, 3.401, 21.495], [10.229, 4.817, 21.978], [5.63, 2.161, 16.307], [4.984, 7.404, 23.082], [1.494, 6.7, 18.182], [1.318, 9.358, 17.877], [6.73, -0.434, 21.979], [3.109, 4.794, 19.971], [6.728, 1.006, 23.507], [7.633, 0.265, 15.428], [10.232, 8.699, 23.445], [1.48, 5.93, 21.69], [5.402, 4.734, 14.373], [8.454, 3.579, 19.41], [1.479, 0.68, 21.686], [6.594, 9.66, 19.792], [8.476, 2.153, 23.082], [9.733, 7.526, 13.976], [8.982, 0.127, 17.555], [8.098, 5.675, 15.057], [7.465, 1.711, 16.845], [0.087, 4.003, 14.715], [1.477, 2.152, 23.079], [6.735, 8.7, 23.455], [8.446, 3.256, 16.34], [10.106, 2.433, 19.075], [3.232, 6.26, 23.501], [6.319, 7.096, 18.853], [3.829, 7.248, 19.293], [4.925, 5.34, 19.078], [8.598, 9.037, 19.319], [1.25, 7.757, 16.352], [10.229, 1.005, 23.503], [3.23, 4.817, 21.976], [8.481, 5.93, 21.691], [0.479, 0.816, 18.189], [1.62, 3.618, 19.236], [8.479, 0.683, 21.689], [7.366, 6.466, 17.058], [7.83, 8.544, 14.567], [3.234, 8.702, 23.453], [10.233, 6.258, 23.506], [-0.083, 4.858, 19.808], [6.334, 6.361, 13.726], [4.987, 8.651, 21.496], [4.98, 0.679, 21.693], [6.606, 4.557, 19.909], [8.483, 7.404, 23.079], [6.729, 4.815, 21.98], [7.922, 8.444, 17.387], [10.221, 9.031, 15.431], [3.229, -0.434, 21.976], [6.72, 3.448, 23.456], [1.486, 8.651, 21.492], [2.117, 1.742, 18.907], [4.976, 2.154, 23.081], [8.55, 5.249, 18.238], [10.144, -0.353, 19.858], [1.932, 8.264, 19.439], [8.471, 3.403, 21.498], [6.734, 6.256, 23.507], [1.477, 3.401, 21.496], [4.631, 3.85, 16.098], [10.222, 3.448, 23.452], [3.225, 3.451, 23.453], [7.292, 2.116, 18.748], [3.232, 7.975, 16.105], [1.158, 3.304, 15.957], [8.661, 9.466, 16.122], [8.204, 2.993, 13.552], [5.869, 5.116, 17.22], [8.901, 5.495, 10.541], [5.15, 8.522, 19.32], [3.432, 9.654, 19.833], [9.848, 6.797, 16.817], [5.1, 9.639, 15.066], [0.899, 6.824, 14.674], [4.672, 1.417, 19.01], [10.229, 6.089, 18.411], [6.45, 5.588, 11.786], [3.954, 3.807, 17.996], [5.29, 2.732, 12.454], [6.568, 9.88, 14.146], [9.939, 7.549, 19.441], [9.938, 3.428, 11.705], [0.964, 4.267, 17.435], [8.86, 4.044, 14.845], [2.804, 3.454, 15.429]]}, "run_times": ["melt and quench of 2 cells with the learned potential PET-MAD, 64 runs (166 atoms): 2,185 to 6,612 s each on 4 vCPUs (AMD EPYC, Intel Xeon).", "r²SCAN relaxation, 128 runs (166 atoms): 106 to 1,053 s each on 16 vCPUs (AMD EPYC, Intel Xeon).", "HSE06 single point, 4 runs (166 atoms): 388 to 528 s each on 16 vCPUs (AMD EPYC)."]}